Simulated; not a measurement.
{"formula": "Pu2O3", "space_group": "P-3m1", "property": "a calculation that gave no result", "of": {"calculation": "small strains"}, "method": {"name": "small strains, for the crystal as relaxed in r²SCAN", "program": "The DFT code for the ground state"}, "notes": ["The remaining notes are on the crystal's structure and ground state.", "A real form can lie above another if it is made at high pressure or temperature. DFT can also misrank two forms, as r²SCAN puts rutile above anatase, and hcp Co above bcc.", "A partly filled 5f shell has several states in r²SCAN, and a calculation can end in one that is up to 0.1 eV per atom above the lowest, with another gap and another ranking of the magnetic orders.", "r²SCAN puts the filled 5f levels of plutonium too high and the empty ones too low, so the real gap may be much wider than r²SCAN's, as it was by 1.5 to 2 eV in our tests of three dioxides.", "r²SCAN can choose the wrong magnetic order, or give one to a crystal that really has none."], "caution": "The crystal's structure or ground state is in some doubt; see the notes after the results.", "structure": {"cell": {"a": 3.825, "c": 5.885}, "sites": [["Pu", "2d", "1/3", "2/3", 0.2408], ["O", "1a", 0, 0, 0], ["O", "2d", "1/3", "2/3", 0.6453]], "relaxed_in": "r²SCAN", "starting_structure": "a measured one from the Crystallography Open Database"}, "ground_state": {"method": "r²SCAN", "program": "dft", "energy_above_hull_meV_per_atom": 54, "magnetic_order": "ferromagnetic", "kind_of_order_is_decided_in_this_method": false}, "notes_on_the_results": {"notes": ["A strained cell's electrons did not reach self-consistency.", "The remaining notes are on the crystal's structure and ground state.", "The crystal lies 54 meV per atom above another structure of this formula, one from the Materials Project in space group Ia-3.", "The ground state's moments on plutonium are the spins alone, without the orbital moments that spin–orbit coupling brings. The real moments on plutonium, and their order, may be quite different, or they may vanish.", "A distortion to a lower symmetry strains the crystal by up to 0.4% and shifts atoms by up to 0.03 Å, which is averaged out in the structure that is given."]}, "run_times": {"this_calculation": ["r²SCAN relaxation in a fixed cell for the elastic constants, 5 runs (20 atoms, 12×12×12 k-mesh, spin-polarised): from 18 min (5 steps) to 2.1 h (9 steps) on 32 vCPUs, summing to 3.9 h.", "r²SCAN relaxation in a fixed cell for the elastic constants, with its SCF unconverged, 6 runs (20 atoms, 12×12×12 k-mesh, spin-polarised): 29 to 94 min each on 32 vCPUs, summing to 5.9 h.", "Together these used 315 vCPU-hours."]}}